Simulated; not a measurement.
{"formula": "La2Rh2CuGe3", "space_group": "Amm2", "property": "orbital make-up of the electronic states", "method": {"name": "r²SCAN, with Löwdin's projections of the states", "program": "our DFT code", "known_error": "In our tests on 61 crystals, our DFT code and VASP agreed within 0.05 eV on a centre and 1 point on a share nine times in ten, but another choice of orbitals often changes a share by 10 to 60% of itself, and typically moves a centre by 0.1 eV, or by 0.3 for an early metal's d and 0.7 for a metal's p."}, "notes": ["Our DFT code projects the states on free atoms' orbitals, made orthogonal by Löwdin's method, and our own script averages over energy, so counts and shares are approximate.", "A shell's centre is the mean energy of the middle 80% of its filled states, over all its element's atoms, and its marks are the means around their 10% and 90% points. Its count includes its share of the bonds, so a formally empty shell has one too.", "Energies are from the Fermi level, and states are counted down to −12 eV, or −17 for La 5d, Ge 4s and Ge 4p. A shell may have gaps between its marks, so its centre is a mean and needn't be a level. Weight in a distant band can pull a mark far out, and the centre too.", "Densities of states are of both spins, and are converged to about 5%, except beside narrow peaks and in dips. Those at the Fermi level are averaged over about 0.1 eV, so beside a steep edge they take in its tail.", "The rest of the states lies in shells that aren't named, such as most elements' outer s, or in no orbital, as between the atoms. Most metals' empty p shells aren't projected on, so their neighbours' counts and shares take in part of that weight.", "The d shell of La is wide enough to take in part of the neighbours' states, so its weight in the filled states and at the Fermi level can be too high.", "The f shell of La is empty in the free atom, so its count is mixed in from other states, and its weight in the filled states and at the Fermi level depends much on the projection."], "structure": {"cell": {"a": 4.208, "b": 4.226, "c": 17.781}, "sites": [["La", "2a", 0, 0, 0], ["La", "2b", 0.5, 0, 0.2108], ["Rh", "2a", 0, 0, 0.3539], ["Rh", "2b", 0.5, 0, 0.8543], ["Cu", "2a", 0, 0, 0.639], ["Ge", "2a", 0, 0, 0.779], ["Ge", "2b", 0.5, 0, 0.4273], ["Ge", "2b", 0.5, 0, 0.5744]], "relaxed_in": "r²SCAN", "starting_structure": "a calculated one, made by putting other elements into a structure from the Materials Project or the Crystallography Open Database and relaxing it with the learned potential PET-OMat"}, "values": {"filled_shells": {"La 5d": {"electrons_per_atom": 2.1, "centre_eV": -2.54, "lower_mark_eV": -7.6, "upper_mark_eV": -0.3}, "La 4f": {"electrons_per_atom": 0.2, "centre_eV": -1.94, "lower_mark_eV": -5.1, "upper_mark_eV": -0.3}, "Rh 4d": {"electrons_per_atom": 8.3, "centre_eV": -2.97, "lower_mark_eV": -4.8, "upper_mark_eV": -1.5}, "Cu 3d": {"electrons_per_atom": 9.7, "centre_eV": -3.4, "lower_mark_eV": -4.0, "upper_mark_eV": -2.6}, "Ge 4s": {"electrons_per_atom": 1.3, "centre_eV": -9.03, "lower_mark_eV": -10.1, "upper_mark_eV": -4.7}, "Ge 4p": {"electrons_per_atom": 2.9, "centre_eV": -3.07, "lower_mark_eV": -5.4, "upper_mark_eV": -0.8}}, "states_at_the_fermi_level_per_eV_per_atom": 0.56, "mean_states_per_eV_per_atom_in_ranges_from_the_fermi_level": {"−1.5 to 0 eV": 0.53, "−0.3 to 0 eV": 0.4, "0 to 0.3 eV": 0.59, "0 to 1.5 eV": 0.53}, "shares_at_the_fermi_level_percent": {"La 5d": 44, "Rh 4d": 20, "Ge 4p": 18, "La 4f": 4, "Cu 3d": 2, "Ge 4s": 2, "the rest": 9}, "states_at_the_fermi_level_per_eV_per_atom_of_its_element": {"La 5d": 1.0, "La 4f": 0.086, "Rh 4d": 0.45, "Cu 3d": 0.1, "Ge 4s": 0.028, "Ge 4p": 0.27}}, "ground_state": {"method": "r²SCAN", "program": "our DFT code", "energy_above_hull_meV_per_atom": 0, "magnetic_order": "none"}, "notes_on_the_results": {"notes": ["Within 1.5 eV of the Fermi level the density of states, per eV and atom and averaged over about 0.1 eV, is highest (0.73) at −0.80 eV. Within 1.5 eV of the Fermi level it is lowest (0.31) at the upper end of that range."]}, "run_times": {"this_property": ["Our DFT code, r²SCAN single point with density of states (8 atoms, 9×9×9 k-mesh, 16×16×16 k-mesh for the density of states, spin-polarised): 3.0 min on 16 vCPUs (AMD EPYC)."]}}